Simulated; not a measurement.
{"formula": "RbNaCN2", "space_group": "P2/c", "property": "band gap", "method": {"name": "HSE06, without phonons or spin–orbit coupling, but for the values that name the coupling", "program": "dft", "known_error": "In our tests on crystals other than halides to which it gave 4 to 6 eV, HSE06 missed 14 measured band gaps by 0.4 eV on average, nearly always too narrow, and 28 edges of absorption by as much, either way."}, "notes": ["Coordinates of k are in the reciprocal axes of the conventional cell."], "values": {"band_gap_eV": 4.19, "gap_type": "indirect", "valence_top_at": "zone-boundary point k = (0.5, 0.5, 0)", "conduction_bottom_at": "Γ", "least_direct_gap_eV": 4.45, "least_direct_gap_at": "Γ", "band_gap_with_spin_orbit_eV": 4.19}, "structure": {"cell": {"a": 6.137, "b": 4.114, "c": 7.037, "beta": 103.52}, "sites": [["Rb", "2e", 0, 0.2252, 0.25], ["Na", "2f", 0.5, 0.9558, 0.25], ["C", "2b", 0.5, 0.5, 0], ["N", "4g", 0.3307, 0.331, 0.9896]], "relaxed_in": "r²SCAN", "starting_structure": "a calculated one from the Alexandria database"}, "ground_state": {"method": "r²SCAN", "program": "dft", "energy_above_hull_meV_per_atom": 49, "band_gap_eV": 3.47, "magnetic_order": "none"}, "notes_on_the_results": {"notes": ["Spin–orbit coupling doesn't change the gap in r²SCAN on this structure, and so is taken not to change HSE06's."]}, "run_times": {"this_property": ["HSE06 single point with band energies (10 atoms, 45 k-points, bands at 8 k-points): 9 s on 16 vCPUs (Intel Xeon).", "r²SCAN+SOC single point with band energies (10 atoms, 54 k-points, with a search for the band edges over many further k-points): 4 s on 16 vCPUs (AMD EPYC).", "Together these used 3.5 vCPU-minutes.", "Of these, the runs added for a study of the band edges with spin–orbit coupling (methods run: r²SCAN+SOC) used 64 vCPU-seconds.", "A calculation may also rest on runs that weren't added for it."]}}